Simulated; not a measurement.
{"formula": "La8As5S3", "space_group": "R-3m", "property": "relaxed structure and formation energy", "method": {"name": "r²SCAN+rVV10", "program": "dft"}, "notes": ["A learned potential took the relaxation's first steps, and DFT finished it. No distortion of lower symmetry was looked for, except any that an order of spins or orbitals brings, so the crystal may be unstable against one.", "The hull is built from a list of measured and predicted phases of these elements, in the same method. Most of those were relaxed by a learned potential and then loosely by DFT, which in a few left the potential's cell as it was.", "The states at the Fermi level are averaged over about 0.1 eV.", "A label such as La1 counts that element's sites, in the structure's order.", "The formation energy is relative to double hcp La, grey As and orthorhombic S₈.", "Our list of phases has no other structure of this formula, so none was compared."], "structure": {"cell": {"a": 8.584, "c": 20.955}, "sites": [["La", "6c", 0, 0, 0.25], ["La", "18h", 0.1665, 0.8335, 0.5836], ["As", "3a", 0, 0, 0], ["As", "3b", 0, 0, 0.5], ["As", "9d", 0.5, 0, 0.5], ["S", "9e", 0.5, 0, 0]], "relaxed_in": "r²SCAN+rVV10", "before_relaxation": {"source": "a guess, made by putting other elements into another crystal's structure, and relaxing or resizing it with learned potentials", "space_group": "R-3m", "cell": {"a": 8.583, "c": 20.986}, "sites": [["La", "6c", 0, 0, 0.2501], ["La", "18h", 0.1662, 0.8338, 0.5838], ["As", "3a", 0, 0, 0], ["As", "3b", 0, 0, 0.5], ["As", "9d", 0.5, 0, 0.5], ["S", "9e", 0.5, 0, 0]]}}, "values": {"formation_energy_eV_per_atom": -2.1, "energy_above_hull_meV_per_atom": 2, "cohesive_energy_eV_per_atom": 5.75, "band_gap_eV": 0.0, "states_at_fermi_level_per_eV_per_atom": 0.34, "unenhanced_sommerfeld_coefficient_mJ_per_K2_per_mol_of_atoms": 0.81, "density_g_per_cm3": 5.89, "volume_Å3_per_atom": 27.86, "magnetic_order": "none", "dimensions_of_bonding": 3, "is_polar": false, "nearest_neighbours_Å": {"La–As": 3.03, "La–S": 3.03}, "neighbours": {"La1": "3 S at 3.03 Å and 3 As at 3.03 Å [LaS₃As₃ octahedron]", "La2": "2 S at 3.03 Å and 4 As (2 at 3.03 and 2 at 3.04 Å) [LaS₂As₄ octahedron]", "As1": "6 La at 3.03 Å", "As2": "6 La at 3.03 Å", "As3": "6 La (2 at 3.03 and 4 at 3.04 Å)", "S": "6 La at 3.03 Å"}, "lowest_mixture_of_other_formulas": [{"formula": "La3As2S", "space_group": "Immm", "share_of_atoms": 0.875, "formation_energy_eV_per_atom": -2.078, "structure_is_from": "Alexandria"}, {"formula": "La3AsS2", "space_group": "Immm", "share_of_atoms": 0.125, "formation_energy_eV_per_atom": -2.275, "structure_is_from": "Alexandria"}], "energy_above_that_mixture_meV_per_atom": 2}, "notes_on_the_results": {"notes": ["Through its 3 As and 3 S, La1 shares edges with 12 La, and corners with 6 La (La–S/As–La 180°). Through its 4 As and 2 S, La2 shares edges with 12 La, and corners with 6 La (La–S/As–La 180°).", "The relaxed crystal is itself among the listed phases, one built by analogy with a form of U₈As₅S₃.", "No lower state came from starting with parallel spins."], "on_the_method": {"known_error": "On compounds with a large volume per atom in our tests, it missed measured formation enthalpies by 0.06 eV per atom and volumes by 1.7% on average. Its competing phases and elements may have used any of our builds. Put on one zero, their energies agreed within 0.13 meV per atom in nine of ten, but about one magnetic run in fifty ended in another state."}}, "run_times": {"relaxation_and_ground_state": ["The learned potential PET-MAD, first guess at the structure, which DFT may not use (16 atoms): 10 s on 4 vCPUs (AMD EPYC).", "r²SCAN+rVV10 single point, 2 runs (16 atoms): 16 s (4×4×4 k-mesh, light settings) and 25 s (3×3×3 k-mesh, spin-polarised) on 4 vCPUs (AMD EPYC).", "r²SCAN+rVV10 single point, 3 runs (16 atoms): from 10 s to 12 s (both of those: 4×4×4 k-mesh, spin-polarised, light settings) on 16 vCPUs (AMD EPYC), summing to 33 s.", "r²SCAN+rVV10 relaxation (16 atoms, 108 k-points, 4 steps): 15 s on 16 vCPUs (AMD EPYC).", "r²SCAN+rVV10 single point with band energies (16 atoms, 5×5×5 k-mesh, bands at 65 k-points): 21 s on 16 vCPUs (AMD EPYC).", "Together these used 22 vCPU-minutes."]}}